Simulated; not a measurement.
{"formula": "SrAl4O7", "space_group": "C2/c", "property": "electric field gradients and quadrupole couplings", "method": {"name": "r²SCAN", "program": "dft", "known_error": "In our tests on 74 crystals, 83 quadrupole couplings of various elements lay typically 10% from the measured ones, and within 25% four times in five, though small ones can be far off."}, "notes": ["The gradients are for atoms at rest. Vzz is the tensor's principal value of largest size. A coupling is the size of eQVzz/h, for the isotope's tabulated quadrupole moment Q (Stone, IAEA, INDC(NDS)-0833, 2021). A site's number counts its element's sites in the structure's order.", "The remaining notes are on the crystal's structure and ground state.", "The gap in r²SCAN is typically 20 to 30% too narrow, by our tests."], "caution": "Some of these results are doubtful; see the notes after them.", "values": {"sites": {"Sr": {"Vzz_1e21_V_per_m2": 6.68, "asymmetry": 0.71, "isotope": "87Sr", "quadrupole_coupling_size_MHz": 49.3, "highest_NQR_line_MHz": 7.86}, "Al1": {"Vzz_1e21_V_per_m2": -2.56, "asymmetry": 0.47, "Vzz_axis": "at 27° to its shortest bond (to O)", "isotope": "27Al", "quadrupole_coupling_size_MHz": 9.07, "highest_NQR_line_MHz": 2.62}, "Al2": {"Vzz_1e21_V_per_m2": 1.59, "asymmetry": 0.83, "Vzz_axis": "at 90° to its shortest bond (to O)", "isotope": "27Al", "quadrupole_coupling_size_MHz": 5.65, "highest_NQR_line_MHz": 1.54}, "O1": {"Vzz_1e21_V_per_m2": -4.13, "asymmetry": 0.69, "isotope": "17O", "quadrupole_coupling_size_MHz": 2.56, "highest_NQR_line_MHz": 0.712}, "O2": {"Vzz_1e21_V_per_m2": 2.92, "asymmetry": 0.23, "isotope": "17O", "quadrupole_coupling_size_MHz": 1.81, "highest_NQR_line_MHz": 0.536}, "O3": {"Vzz_1e21_V_per_m2": 3.34, "asymmetry": 0.2, "isotope": "17O", "quadrupole_coupling_size_MHz": 2.07, "highest_NQR_line_MHz": 0.615}, "O4": {"Vzz_1e21_V_per_m2": -4.16, "asymmetry": 0.07, "isotope": "17O", "quadrupole_coupling_size_MHz": 2.58, "highest_NQR_line_MHz": 0.773}}}, "structure": {"cell": {"a": 13.058, "b": 9.03, "c": 5.549, "beta": 106.17}, "sites": [["Sr", "4e", 0, 0.1894, 0.25], ["Al", "8f", 0.1214, 0.4402, 0.7654], ["Al", "8f", 0.1686, 0.0867, 0.7941], ["O", "4e", 0, 0.4749, 0.25], ["O", "8f", 0.119, 0.0377, 0.045], ["O", "8f", 0.1249, 0.259, 0.6704], ["O", "8f", 0.1903, 0.445, 0.097]], "relaxed_in": "r²SCAN", "starting_structure": "a measured one from the Crystallography Open Database"}, "ground_state": {"method": "r²SCAN", "program": "dft", "energy_above_hull_meV_per_atom": 12, "magnetic_order": "none"}, "notes_on_the_results": {"notes": ["By Löwdin's projections, Al1's p orbital along the axis of Vzz holds 0.41 electrons, and the two across it 0.38 each on average; Al2's p orbital along the axis of Vzz holds 0.39 electrons, and the two across it 0.39 each on average. These counts move charge from anions to cations, so they compare only between sites with like neighbours, and to about 0.03 electron. So small an imbalance says little about the gradient.", "Where the asymmetry is near 1, Vzz's sign and axis say little."]}, "run_times": {"this_property": ["r²SCAN single point with electric field gradients (24 atoms, 135 k-points): 8 s on 16 vCPUs (Intel Xeon).", "r²SCAN single point (24 atoms, 135 k-points): 12 s on 16 vCPUs (Intel Xeon).", "Together these used 5.3 vCPU-minutes."]}}